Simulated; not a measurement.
{"formula": "Y2MgCo9", "space_group": "R3m", "property": "relaxed structure and formation energy", "method": {"name": "r²SCAN", "program": "dft", "known_error": "On magnetic metals in our tests, it missed measured formation enthalpies by 0.08 eV per atom and volumes by 2% on average. Its competing phases and elements may have used any of our builds. Put on one zero, their energies agreed within 0.13 meV per atom in nine of ten, but about one magnetic run in fifty ended in another state."}, "notes": ["A learned potential took the relaxation's first steps, and DFT finished it. No distortion of lower symmetry was looked for, except any that an order of spins or orbitals brings, so the crystal may be unstable against one.", "The hull is built from a list of measured and predicted phases of these elements, in the same method. Most of those were relaxed by a learned potential and then loosely by DFT, which in a few left the potential's cell as it was.", "In our tests the cohesive energies of 22 transition metals missed by 0.4 eV per atom on average, and a compound carries its elements' errors in proportion.", "The states at the Fermi level are averaged over about 0.1 eV.", "A label such as Y1 counts that element's sites, in the structure's order.", "The formation energy is relative to hcp Y (ferromagnetic in r²SCAN, unlike the real metal; the moments lower that metal by about 40 meV per Y atom), hcp Mg and ferromagnetic fcc Co (lower in r²SCAN than its usual form).", "Our list of phases has no other structure of this formula, so none was compared.", "r²SCAN puts the magnetic metals Cr, Fe and Co too low in energy beside many of their compounds, so one that has been made can seem unstable, most of all where that element is among its competing phases. In our tests, the formation energies of CoSb, Co₂P, Zr₂Co, HfCo₂, FeGe, FeSi and Cr₃Si lay about 0.1 to 0.2 eV per atom above measured ones, but those of Pt's alloys with Cr or Fe (CrPt₃, FePt, FePt₃ and Fe₃Pt) lay about as far below.", "r²SCAN can give a metal moments that are too large, or that the real one lacks, and can choose the wrong order."], "caution": "Some of these results are doubtful; see the notes after them.", "values": {"formation_energy_eV_per_atom": -0.079, "energy_above_hull_meV_per_atom": 15, "cohesive_energy_eV_per_atom": 4.45, "band_gap_eV": 0.0, "states_at_fermi_level_per_eV_per_atom": 0.66, "unenhanced_sommerfeld_coefficient_mJ_per_K2_per_mol_of_atoms": 1.56, "density_g_per_cm3": 7.17, "volume_Å3_per_atom": 14.13, "magnetic_order": "ferromagnetic", "kind_of_order_is_decided_in_this_method": true, "net_moment_μB_per_formula_unit": 13.58, "dimensions_of_bonding": 3, "is_polar": true, "nearest_neighbours_Å": {"Co–Co": 2.39, "Mg–Co": 2.86, "Y–Co": 2.88}, "neighbours": {"Y1": "12 Co (3 at 2.89, 6 at 2.90 and 3 at 2.92 Å), 3 Mg at 3.08 Å and 1 Y at 3.50 Å", "Y2": "18 Co (6 at 2.88, 6 at 3.12 and 6 at 3.21 Å), 1 Mg at 3.28 Å and 1 Y at 3.50 Å", "Mg": "12 Co (6 at 2.86, 3 at 2.94 and 3 at 2.95 Å) and 4 Y (3 at 3.08 and 1 at 3.28 Å)", "Co1 and Co3": "9 Co (6 at 2.39 to 2.45 and 3 at 2.88 Å) and 3 Y at 2.88 Å", "Co2": "6 Co (3 at 2.44 and 3 at 2.47 Å), 3 Y at 2.92 Å and 3 Mg at 2.94 Å [icosahedron]", "Co4": "7 Co at 2.41 to 2.51 Å, 2 Mg at 2.86 Å and 3 Y (1 at 2.89 and 2 at 3.12 Å) [icosahedron]", "Co5": "7 Co (1 at 2.39, 2 at 2.44 and 4 at 2.49 Å), 4 Y (2 at 2.90 and 2 at 3.21 Å) and 1 Mg at 2.95 Å [icosahedron]"}, "lowest_mixture_of_other_formulas": [{"formula": "Y3Co8", "space_group": "Im-3m", "share_of_atoms": 0.477, "formation_energy_eV_per_atom": -0.14, "structure_is_by_analogy": true}, {"formula": "YCo11", "space_group": "I4_1/amd", "share_of_atoms": 0.44, "formation_energy_eV_per_atom": -0.06, "structure_is_from": "our own calculations"}, {"formula": "Mg", "share_of_atoms": 0.083}], "energy_above_that_mixture_meV_per_atom": 15}, "structure": {"cell": {"a": 4.987, "c": 23.626}, "sites": [["Y", "3a", 0, 0, 0], ["Y", "3a", 0, 0, 0.1479], ["Mg", "3a", 0, 0, 0.2867], ["Co", "3a", 0, 0, 0.4766], ["Co", "3a", 0, 0, 0.6458], ["Co", "3a", 0, 0, 0.8124], ["Co", "9b", 0.1655, 0.8345, 0.5606], ["Co", "9b", 0.1668, 0.8332, 0.3958]], "relaxed_in": "r²SCAN", "before_relaxation": {"source": "a guess, made by putting other elements into another crystal's structure, and relaxing or resizing it with learned potentials", "space_group": "R3m", "cell": {"a": 4.927, "c": 23.997}, "sites": [["Y", "3a", 0, 0, 0], ["Y", "3a", 0, 0, 0.1456], ["Mg", "3a", 0, 0, 0.2851], ["Co", "3a", 0, 0, 0.4758], ["Co", "3a", 0, 0, 0.6451], ["Co", "3a", 0, 0, 0.8125], ["Co", "9b", 0.165, 0.835, 0.5601], ["Co", "9b", 0.1673, 0.8327, 0.3954]]}}, "notes_on_the_results": {"notes": ["The relaxed crystal is itself among the listed phases, one built by analogy with a form of Ce₂MgCo₉.", "In its magnetic order, a distortion strains the crystal by up to 1.6% and shifts atoms by up to 0.04 Å, which is averaged out in the structure that is given.", "The search for the ground state has two passes, and its times and messages cover both. That descent is used where it ends clearly lower. The competing phases had no such descent, so a magnetic one may have a lower state too, which would raise the crystal against it.", "The filling of the orbitals can lower the symmetry, and so split sites and k-points that would be equivalent. The space group, polarity and names of k-points here are those of the structure with any slight distortion averaged out. To within 0.01 Å, the relaxed atoms themselves have the space group Cm."]}, "run_times": {"relaxation_and_ground_state": ["The learned potential PET-OMat, first guess at the structure, which DFT may not use (12 atoms): 11 s on 4 vCPUs (AMD EPYC).", "r²SCAN single point, 3 runs (12 atoms, spin-polarised): from 50 s (64 k-points) to 2.4 min (256 k-points, light settings) on 4 vCPUs (AMD EPYC), summing to 4.1 min.", "r²SCAN single point, 11 runs (spin-polarised): from 44 s to 8.0 min (both of those: 24 atoms, 128 k-points, light settings) on 16 vCPUs (AMD EPYC), summing to 24 min.", "r²SCAN relaxation (12 atoms, 256 k-points, spin-polarised, 9 steps): 3.7 min on 16 vCPUs (AMD EPYC).", "r²SCAN relaxation (12 atoms, 256 k-points, spin-polarised, 9 steps): 24 min on 4 vCPUs (Intel Xeon).", "r²SCAN single point, 10 runs (12 atoms, 256 k-points, light settings): from 18 s to 58 s (spin-polarised) on 4 vCPUs (AMD EPYC), summing to 6.3 min.", "r²SCAN single point, 15 runs (24 atoms, spin-polarised): from 12 s (128 k-points, light settings) to 65 s (338 k-points) on 16 vCPUs, summing to 8.7 min.", "r²SCAN single point, with its SCF unconverged, 5 runs (12 atoms, 256 k-points, spin-polarised, light settings): 5.0 to 5.8 min each on 4 vCPUs (AMD EPYC), summing to 27 min.", "r²SCAN relaxation, 4 runs (spin-polarised): from 32 s (12 atoms, 256 k-points, 7 steps) to 70 s (24 atoms, 128 k-points, 10 steps) on 16 vCPUs (AMD EPYC), summing to 3.3 min.", "r²SCAN search for the lowest filling of the orbitals (12 atoms, 64 k-points, spin-polarised): 2.9 min on 4 vCPUs (Intel Xeon).", "r²SCAN relaxation, 3 runs (12 atoms, 256 k-points, spin-polarised): from 3.7 min (4 steps) to 7.6 min (10 steps) on 4 vCPUs (Intel Xeon), summing to 16 min.", "r²SCAN relaxation, 4 runs (spin-polarised): from 2.3 min (24 atoms, 128 k-points, 8 steps) to 11 min (24 atoms, 128 k-points, 9 steps) on 16 vCPUs (Intel Xeon), summing to 20 min.", "r²SCAN single point, 45 runs (light settings): from 37 s (12 atoms, 256 k-points) to 12 min (24 atoms, 128 k-points, spin-polarised) on 4 vCPUs (Intel Xeon), summing to 2.6 h.", "r²SCAN single point, 2 runs (24 atoms, 300 k-points, spin-polarised): 72 s to 2.4 min each on 16 vCPUs (Intel Xeon).", "r²SCAN single point with band energies (12 atoms, 500 k-points, bands at 356 k-points, spin-polarised): 7.7 min on 4 vCPUs (Intel Xeon).", "Together these used 33 vCPU-hours."]}}